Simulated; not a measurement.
{"formula": "SrMnFeP2", "space_group": "I-4m2", "property": "magnetocrystalline anisotropy and orbital moments", "method": {"name": "r²SCAN with spin–orbit coupling, in the projected form, by second variation, summed by tetrahedra", "program": "dft", "known_error": "On 20 ferromagnetic metals in our tests, given their measured structures and orders, it had the measured easy direction for 16 and the anisotropy constant within a factor of two for 10, but another order can reverse its sign. r²SCAN has no unique form for spins that can tilt. On 60 random magnets with small cells, in the DFT code but with smearing, older PAW data and coarser k-meshes, the spin–orbit part in its multicollinear form, which we trust less, differed from the projected form's by a median of 21%, and had the other sign for 6. In the projected form, second variation came within 10% of self-consistent runs for 56 of the 58 of those that had both."}, "notes": ["In the calculated order, spins are opposed in all of the Fe–Mn pairs at 2.77 Å and in none of the Fe–Fe pairs at 3.91 Å. The real crystal's pattern can be another.", "The anisotropy is for 0 K, and includes the dipolar energy. We haven't tested the orbital moments against measurements.", "The remaining notes are on the crystal's structure and ground state.", "r²SCAN puts the magnetic metals Cr, Fe and Co too low in energy beside many of their compounds, so one that has been made can seem unstable, most of all where that element is among its competing phases.", "r²SCAN can give a metal moments that are too large, or that the real one lacks, and can choose the wrong order."], "structure": {"cell": {"a": 3.915, "c": 12.118}, "sites": [["Sr", "2a", 0, 0, 0], ["Mn", "2c", 0, 0.5, 0.25], ["Fe", "2d", 0, 0.5, 0.75], ["P", "4e", 0, 0, 0.3562]], "relaxed_in": "r²SCAN", "starting_structure": "a calculated one from the Open Quantum Materials Database"}, "values": {"anisotropy_constant_MJ_per_m3": -0.51, "anisotropy_energy_meV_per_magnetic_atom": -0.15, "easy_plane_at_right_angles_to": "c", "direction_is_clear_of_the_k_point_error": true, "spin_magnetisation_T": 0.12, "orbital_moments_μB": {"spins along c": {"Sr": -0.003, "Mn": 0.009, "Fe": 0.044}, "spins along a": {"Sr": -0.002, "Mn": 0.011, "Fe": 0.08}}}, "ground_state": {"method": "r²SCAN", "program": "dft", "energy_above_hull_meV_per_atom": 53, "magnetic_order": "ferrimagnetic"}, "notes_on_the_results": {"notes": ["Spin–orbit coupling is added to the collinear state by second variation. In r²SCAN the spin moments within atomic spheres are Mn 3.37, Fe −2.55, P −0.04 μB. The magnetic atoms are taken to be those of Mn and Fe.", "The spins lie in the plane at right angles to c. Along c they cost 0.148 meV per magnetic atom more, so K = −0.51 MJ/m³, to within about 0.02 from the k-points and how they are summed.", "In meV per magnetic atom, the energy along a less that along c is made of −0.188 from spin–orbit coupling in second variation with smearing, −0.005 from removing the smearing and +0.045 from the dipolar fields between the atoms (without a sample's shape). Half the change in each element's spin–orbit energy is Sr −0.008, Mn +0.059, Fe −0.238, P +0.002. That splits what two elements cause together equally between them, and would add up to the first part if second order were exact.", "Orbital moments are means over a site's atoms, projected on orthogonalised (Löwdin) atomic orbitals, in second variation, and positive where parallel to the atom's spin.", "The anisotropy field 2|K|/M would be 10.4 T, but no field, magnetic hardness or energy product is given as a value where μ₀M is under 0.2 T.", "The dipolar part is summed over the spin density of the run without spin–orbit coupling. It leaves out each atom's field on itself, taking an atom to be all the points that lie nearest to it. With touching spheres as the atoms, it would be +0.047 meV per magnetic atom, in place of +0.045.", "In its projected form, r²SCAN sees the spin density only along the direction that is being tested, so a tilt of the spins away from that direction has no exchange field.", "The finest k-mesh has 4,096 points. The directions' energies are summed on it by tetrahedra, which have no smearing but converge more slowly with the k-mesh. The density, the spin and orbital moments and the elements' shares have a Gaussian smearing of 0.1 eV. The PAW data and the cutoff, of 561 eV, are the defaults of the DFT code."]}, "run_times": {"this_property": ["r²SCAN single point (5 atoms, 512 k-points, spin-polarised): 24 s on 4 vCPUs (Intel Xeon).", "NumPy and SciPy, dipolar sum over the spin density: 3 s on 4 vCPUs (Intel Xeon).", "r²SCAN single point with force-theorem magnetic anisotropy, continued from the converged state, 2 runs (5 atoms, 512 k-points, spin-polarised): 37 s and 2.2 min (4,096-point k-mesh for the non-self-consistent bands) on 4 vCPUs (Intel Xeon).", "Together these used 13 vCPU-minutes."]}}